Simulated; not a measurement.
{"formula": "RbZn2InCl6", "space_group": "C2/c", "property": "electric field gradients and quadrupole couplings", "method": {"name": "r²SCAN+rVV10", "program": "dft", "known_error": "In our tests on 74 crystals, 83 quadrupole couplings of various elements lay typically 10% from the measured ones, and within 25% four times in five, though small ones can be far off."}, "notes": ["The gradients are for atoms at rest. Vzz is the tensor's principal value of largest size. A coupling is the size of eQVzz/h, for the isotope's tabulated quadrupole moment Q (Stone, IAEA, INDC(NDS)-0833, 2021). A site's number counts its element's sites in the structure's order.", "Spin–orbit coupling is left out, which can move the gradients at and beside In. In our tests it moved some heavy elements' by next to nothing, and Bi's in Bi₂Se₃ by over half.", "The remaining notes are on the crystal's structure and ground state.", "The gap of a halide in r²SCAN+rVV10 is typically 25 to 35% too narrow, by our tests."], "caution": "The crystal's structure or ground state is in some doubt; see the notes after the results.", "structure": {"cell": {"a": 7.306, "b": 17.742, "c": 8.752, "beta": 81.09}, "sites": [["Rb", "4e", 0, 0.0872, 0.25], ["Zn", "8f", 0.1519, 0.3282, 0.4642], ["In", "4e", 0, 0.4885, 0.25], ["Cl", "8f", 0.138, 0.3643, 0.0513], ["Cl", "8f", 0.1794, 0.065, 0.5726], ["Cl", "8f", 0.2338, 0.273, 0.6858]], "relaxed_in": "r²SCAN+rVV10", "starting_structure": "a calculated one from the Alexandria database"}, "values": {"sites": {"Rb": {"Vzz_1e21_V_per_m2": 2.35, "asymmetry": 0.1, "isotope": "87Rb", "quadrupole_coupling_size_MHz": 7.6, "highest_NQR_line_MHz": 3.81}, "Zn": {"Vzz_1e21_V_per_m2": 4.22, "asymmetry": 0.44, "isotope": "67Zn", "quadrupole_coupling_size_MHz": 12.4, "highest_NQR_line_MHz": 3.6}, "In": {"Vzz_1e21_V_per_m2": -6.12, "asymmetry": 0.48, "isotope": "115In", "quadrupole_coupling_size_MHz": 114, "highest_NQR_line_MHz": 18.7}, "Cl1": {"Vzz_1e21_V_per_m2": 10.1, "asymmetry": 0.62, "Vzz_axis": "towards a neighbouring Zn", "isotope": "35Cl", "quadrupole_coupling_size_MHz": 19.9, "highest_NQR_line_MHz": 10.6}, "Cl2": {"Vzz_1e21_V_per_m2": 9.4, "asymmetry": 0.44, "Vzz_axis": "towards a neighbouring Zn", "isotope": "35Cl", "quadrupole_coupling_size_MHz": 18.6, "highest_NQR_line_MHz": 9.58}, "Cl3": {"Vzz_1e21_V_per_m2": -9.89, "asymmetry": 0.52, "Vzz_axis": "at 88° to its shortest bond (to Zn)", "isotope": "35Cl", "quadrupole_coupling_size_MHz": 19.5, "highest_NQR_line_MHz": 10.2}}}, "ground_state": {"method": "r²SCAN+rVV10", "program": "dft", "energy_above_hull_meV_per_atom": 33, "magnetic_order": "none"}, "notes_on_the_results": {"notes": ["By Löwdin's projections, Cl1's p orbital along the axis of Vzz holds 1.79 electrons, and the two across it 1.90 each on average; Cl2's p orbital along the axis of Vzz holds 1.82 electrons, and the two across it 1.91 each on average; Cl3's p orbital along the axis of Vzz holds 1.97 electrons, and the two across it 1.84 each on average. These counts move charge from anions to cations, so they compare only between sites with like neighbours, and to about 0.03 electron. In our tests an imbalance of under 0.2 electron followed the gradient poorly.", "The remaining notes are on the crystal's structure and ground state.", "The crystal's relaxation moved far from the starting structure."]}, "run_times": {"this_property": ["r²SCAN+rVV10 single point with electric field gradients (20 atoms, 81 k-points): 16 s on 16 vCPUs (AMD EPYC).", "r²SCAN+rVV10 single point (20 atoms, 81 k-points): 31 s on 16 vCPUs (Intel Xeon).", "Together these used 13 vCPU-minutes."]}}